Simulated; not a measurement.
{"formula": "LaBiCu2O2S2", "space_group": "P4mm", "property": "point defect", "of": {"defect": "S vacancy", "site": ["S", "1a", 0, 0, 0.5071]}, "method": {"name": "DD-RSH-CAM supercell at one k-point, with the atoms held where r²SCAN left them after a search in PBEsol, and corrected for its size", "program": "VASP 6.6.1, with our DFT code for the band gap and the permittivities, and pydefect 0.10.1 for the correction", "known_error": "Seven anion vacancies' levels were 0.2 eV from measured ones on average."}, "notes": ["The remaining notes are on the crystal's structure and ground state.", "r²SCAN binds monovalent Cu in oxides too weakly against divalent Cu and the metal, by about 0.1 eV for each Cu atom in our test against measurement. So it makes Cu₂O unstable against CuO and Cu, though the real one is stable.", "The ground state's two gaps alone don't show whether spin–orbit coupling has inverted the bands.", "r²SCAN puts Cu's and Ag's filled d levels too high, so such a compound's gap is typically 0.6 to 1.1 eV too narrow, and can close.", "With spin–orbit coupling a gap in r²SCAN is usually too narrow, unless the bands are inverted, so it needn't be nearer the real one than the gap without."], "caution": "Some of these results are doubtful; see the notes after them.", "structure": {"cell": {"a": 3.924, "c": 8.579}, "sites": [["La", "1a", 0, 0, 0], ["Bi", "1b", 0.5, 0.5, 0.2965], ["Cu", "2c", 0.5, 0, 0.6567], ["O", "2c", 0.5, 0, 0.1614], ["S", "1a", 0, 0, 0.5071], ["S", "1b", 0.5, 0.5, 0.8286]], "relaxed_in": "r²SCAN", "starting_structure": "a calculated one from the Open Quantum Materials Database"}, "values": {"host_band_gap_eV": 1.76, "stable_charges": [2, 0], "further_charges_may_be_stable": true, "transition_levels": [{"charges": "+2/0", "above_valence_band_eV": 1.01, "below_conduction_band_eV": 0.75}]}, "ground_state": {"method": "r²SCAN", "program": "our DFT code", "energy_above_hull_meV_per_atom": 2, "magnetic_order": "none"}, "notes_on_the_results": {"notes": ["Charges from +2 to 0 were calculated, in a supercell of 64 atoms whose images lie 11.1 Å apart. There, at one mean-value k-point, away from Γ, VASP relaxed seven defect structures with PBEsol, and then, with r²SCAN, the best at each charge that the defect held. A relaxation stops, often at its first step in the second functional, once it is predicted to gain under 4 meV more in the first or 8 meV in the second, and that gain is counted. One that runs out of steps may have up to 50 meV left. The size correction (after Kumagai and Oba) uses a static permittivity of 22 to 44 by axis. Of two sites it is on the one that is lowest at a charge of +2, by 0.40 eV in PBEsol. Its other charges were started only there, and on another site its levels may differ.", "VASP then ran DD-RSH-CAM on three of the defect's structures and on the perfect cell, with the atoms held. Those are the states that were stable in r²SCAN or might become so, and the hybrid hasn't tested any other charge. The valence-band top is the perfect cell's highest level, moved by r²SCAN's step from its k-point to the true top, and the gap of 1.8 eV is DD-RSH-CAM's by our DFT code. These values leave out spin–orbit coupling, which narrows the ground state's gap by 0.22 eV. DD-RSH-CAM's share of exact exchange falls from 100% at short range to 12% at long range, which is the inverse of the crystal's electronic permittivity, and is half way between at 0.4 Å. In our tests DD-RSH-CAM gives Cu₂O its measured gap, but makes those of CuCl, CuBr and CuI 0.5 to 0.8 eV too wide.", "As the Fermi level rises through the gap, the defect's charge goes from +2 to 0. (+2/0) lies 1.01 eV above the valence-band top and 0.75 eV below the conduction-band bottom. It takes more than one electron at once (negative U), and there the charge +1 lies 0.11 eV higher. No negative state was found to be stable in the gap.", "Counting from the valence-band top, the study from r²SCAN's energies, in HSE06's gap of 1.4 eV, has (+2/0) at 0.75 eV. That puts (+2/0) 0.66 eV below HSE06's conduction-band bottom.", "At a charge of +2, its 4 nearest Cu (at first 2.34 Å away) move about 0.45 Å outwards. At a charge of 0, its 4 nearest Cu (at first 2.34 Å away) move about 0.25 Å inwards.", "No run was made at a negative charge, since the search stops where PBEsol shows no level of the defect's own for more electrons, so such a state isn't ruled out."]}, "run_times": {"this_property": ["Our DFT code, r²SCAN DFPT permittivity and Born charges with their ground state (8 atoms, 294 k-points, further k-points of its own for the field's response): 25 s on 16 vCPUs (AMD EPYC).", "Our DFT code, RPA@r²SCAN dielectric matrix at one q-point with its ground state (8 atoms, 4 k-points, 1,186 empty bands, 150 eV screening cutoff): 28 s on 16 vCPUs (Intel Xeon).", "Our DFT code, DD-RSH-CAM single point (8 atoms, 128 k-points): 57 s on 16 vCPUs (Intel Xeon).", "Our DFT code, r²SCAN single point, 2 runs (8 atoms): 11 s (64 k-points) and 16 s (294 k-points) on 4 vCPUs (Intel Xeon).", "Our DFT code, HSE06 single point (8 atoms, 128 k-points): 41 s on 16 vCPUs (Intel Xeon).", "Our DFT code, r²SCAN single point with band energies (8 atoms, 128 k-points, bands at 4 k-points): 11 s on 4 vCPUs (Intel Xeon).", "Our DFT code, r²SCAN DFPT Γ-point phonons, permittivity and Born charges with their ground state (8 atoms, 294 k-points, further k-points of its own for the field's response): 53 s on 16 vCPUs (AMD EPYC).", "pydefect, finite-size charge corrections, 9 runs: 2 to 3 s each on 4 vCPUs, summing to 21 s.", "Its runs, timed or not, include those on the perfect crystal, and the semilocal search for the defect's structures."]}}